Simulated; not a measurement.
{"material": "amorphous Si₃₆H₂₇B₂₁N₁₆ at 2.011 g/cm³", "nominal_atomic_percent": {"B": 21.0, "H": 27.0, "N": 16.0, "Si": 36.0}, "how_its_cells_were_made": "Learned potentials (NEPs) cooled 6 melts of about 123 atoms (starting temperature 2900 to 3400 K) at 6.3 to 30 K/ps, at the stated density. Of several coolings of each, the amorphous one of lowest energy was annealed by the learned potential PET-MAD. The amorphous ones were 5 from NEP89 and 1 from the NEP fitted to PBEsol. VASP, in r²SCAN+rVV10 without spin, then relaxed each glass's atoms at 0 K. Springs hindered gas molecules from forming while it was hot. The density is an input. So fast a quench leaves far more dangling bonds than a real film has, and the composition may really crystallise or unmix.", "cell": "Number 5 of 5. One cell's values scatter about the glass's.", "atoms_in_the_cell": {"B": 26, "H": 34, "N": 20, "Si": 45}, "structure": {"method": "A learned potential's quench, last relaxed in r²SCAN+rVV10 by our DFT code.", "cubic_cell_side_angstrom": 11.536, "positions_angstrom": {"B": [[2.24, 4.05, 1.67], [6.35, 8.89, 0.69], [4.6, 6.62, 0.8], [11.11, 8.28, 5.75], [5.5, 5.93, 10.99], [7.15, 6.45, 11.07], [4.65, 8.39, 0.62], [0.06, 4.33, 7.07], [7.21, 8.19, 10.86], [6.04, 7.24, 9.94], [10.74, 1.47, 11.1], [10.29, 5.38, 10.25], [6.27, 6.04, 1.0], [5.78, 7.57, 1.69], [4.46, 7.34, 10.71], [11.05, 6.27, 0.97], [8.96, 3.38, 10.44], [9.72, 1.04, 4.49], [7.34, 7.43, 0.95], [7.99, 5.74, 3.9], [11.19, 7.28, 3.36], [10.47, 3.72, 0.61], [5.54, 8.77, 10.66], [2.97, 6.96, 10.05], [0.33, 3.82, 5.48], [10.88, 10.5, 10.69]], "H": [[3.35, 10.43, 10.37], [8.81, 9.09, 1.45], [1.68, 4.56, 0.74], [3.67, 6.8, 3.37], [0.62, 3.07, 9.81], [8.55, 5.01, 3.14], [0.21, 1.39, 0.23], [1.71, 9.3, 0.98], [8.35, 7.37, 1.58], [5.77, 7.67, 2.9], [1.36, 8.34, 5.81], [6.97, 3.96, 10.7], [11.26, 9.4, 5.34], [2.19, 8.8, 10.11], [6.53, 5.05, 1.63], [5.34, 9.74, 9.99], [8.36, 8.54, 3.37], [8.07, 5.8, 10.74], [3.77, 9.08, 1.04], [6.92, 6.19, 3.62], [6.12, 7.14, 8.75], [8.14, 8.71, 10.32], [6.8, 4.95, 8.95], [10.53, 0.2, 4.79], [10.29, 2.15, 4.29], [1.18, 9.99, 7.65], [8.8, 10.0, 7.28], [6.66, 9.96, 1.15], [3.67, 6.06, 1.31], [1.94, 0.81, 10.04], [10.51, 10.88, 7.65], [11.47, 9.31, 3.55], [9.2, 2.03, 8.81], [5.21, 4.85, 10.57]], "N": [[11.12, 6.12, 2.43], [10.31, 0.31, 10.37], [8.57, 6.08, 5.14], [7.63, 3.2, 10.87], [10.78, 5.48, 6.96], [11.42, 8.57, 2.86], [1.62, 4.09, 2.95], [10.81, 6.55, 9.55], [11.01, 7.17, 4.81], [10.68, 3.29, 1.99], [1.87, 7.85, 9.92], [10.04, 2.71, 11.19], [10.85, 8.21, 7.2], [8.56, 6.58, 7.87], [10.88, 10.22, 0.57], [11.21, 9.43, 9.76], [9.37, 4.48, 9.57], [11.43, 7.53, 0.4], [10.93, 4.38, 4.56], [10.63, 5.11, 0.14]], "Si": [[8.59, 0.23, 2.93], [1.99, 3.33, 4.5], [5.77, 4.25, 5.19], [7.0, 1.67, 11.42], [11.46, 4.53, 2.94], [7.75, 7.03, 6.4], [4.41, 3.19, 9.06], [10.26, 6.78, 7.96], [7.61, 3.55, 6.54], [1.91, 1.01, 4.52], [3.83, 2.88, 1.43], [9.18, 10.4, 0.95], [2.92, 0.39, 6.42], [3.69, 9.83, 7.11], [2.85, 2.37, 7.61], [4.71, 1.93, 10.96], [3.52, 6.02, 7.14], [8.17, 1.04, 8.32], [6.08, 0.86, 6.1], [7.92, 9.33, 6.31], [5.8, 10.17, 6.47], [8.16, 4.97, 8.39], [4.29, 7.68, 4.4], [3.07, 0.27, 10.85], [8.35, 1.44, 5.94], [10.77, 1.65, 2.63], [4.48, 1.23, 4.48], [2.94, 5.12, 9.21], [5.53, 6.43, 5.97], [10.25, 5.73, 5.34], [1.17, 3.66, 8.57], [0.93, 11.53, 2.73], [6.69, 1.35, 2.2], [5.41, 9.68, 4.02], [4.82, 11.4, 2.6], [2.75, 7.97, 6.15], [5.39, 3.01, 3.23], [8.53, 0.03, 10.47], [7.82, 9.76, 4.02], [11.31, 9.7, 8.04], [0.3, 8.97, 1.27], [3.58, 3.98, 6.0], [6.24, 2.28, 7.93], [0.18, 7.8, 10.28], [2.84, 0.69, 1.59]]}}, "density": {"method": "It's an input.", "g_per_cm3": 2.01}, "pressure": {"method": "The static pressure at that density, in r²SCAN+rVV10 by our DFT code.", "known_error": "It was within 1.5 GPa of VASP's in 19 films. It depends on the quench, and isn't a prediction of a deposited film's stress.", "gpa": 2.5}, "thermal_conductivity": {"method": "Calculated by the harmonic theory of Allen and Feldman, in r²SCAN+rVV10 without spin, by our plane-wave PAW DFT code. That relaxed the cell's atoms again at its volume, to 0.003 eV/Å, and found its force constants by perturbation theory, at 500 eV and the k-point (¼, ¼, ¼). They were interpolated to 4×4×4 wavevectors. The long-ranged forces of the Born charges are left out in this cell, where the filled and empty levels at that k-point, which may be a defect's, lie within 0.5 eV, and the levels there are smeared by 0.05 eV. A mode's diffusivity sums its couplings to the others by the heat flux, and we gave that sum's delta function a Gaussian's standard deviation of 1.5 meV, which is four spacings of the lower half of the modes. The modes have Bose–Einstein statistics, and the structure is frozen at every temperature. Anharmonicity, the long free paths of sound waves, any electrons' heat and a film's interfaces are left out.", "known_error": "It failed its check, and can read far too low. For 17 films of silicon nitride, silicon and carbon at room temperature, it gave a median 0.7 of the measured value, and 0.4 to 1.0 for eight in ten. It told them apart no better than one constant does. Hydrogenated silicon came out at a third of the measured value, and a bulk diamond-like carbon at under a tenth. Three carbon films read 0.8 to 1.5 at room temperature, and 0.4 to 0.9 at 100 K.", "at_300_k_w_per_m_k": 0.56, "along_x_y_and_z_at_300_k_w_per_m_k": [0.461, 0.538, 0.679], "by_temperature_w_per_m_k": {"100 K": 0.301, "150 K": 0.405, "200 K": 0.475, "250 K": 0.524, "300 K": 0.56, "400 K": 0.604, "500 K": 0.631, "600 K": 0.647}}, "notes_on_the_results": {"remarks": ["One melt gave no relaxation. The relaxation stalled."]}, "run_times": ["r²SCAN+rVV10 relaxation, perturbation theory and Allen–Feldman sums in our DFT code (125 atoms): 807 s on 16 vCPUs (AMD EPYC)."]}